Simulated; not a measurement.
{"formula": "LiBeP", "space_group": "P4/nmm", "property": "point defect", "of": {"defect": "interstitial H"}, "method": {"name": "HSE06 supercell at one k-point, with the atoms held where r²SCAN left them after a search in PBEsol, and corrected for its size", "program": "VASP 6.6.1, with our DFT code for the band gap and the permittivities, and pydefect 0.10.1 for the correction", "known_error": "Hydrogen's levels were 0.09 eV from measured ones on average in eight semiconductors."}, "notes": ["Charges from +1 to −1 were calculated, in a supercell of 60 atoms whose images lie 10.1 Å apart. There, at one mean-value k-point, away from Γ, VASP relaxed ten defect structures with PBEsol, and then, with r²SCAN, the best at each charge that the defect held. A relaxation stops, often at its first step in the second functional, once it is predicted to gain under 4 meV more in the first or 8 meV in the second, and that gain is counted. One that runs out of steps may have up to 50 meV left. The size correction (after Kumagai and Oba) uses a static permittivity of 10.9 to 16.4 by axis.", "Only its likeliest places were calculated, so a lower one may have been missed. Only the nearest neighbours are listed, so longer bonds may be left out.", "The remaining notes are on the crystal's structure and ground state.", "The gap in r²SCAN is typically 20 to 30% too narrow, by our tests."], "caution": "Some of these results are doubtful; see the notes after them.", "structure": {"origin_choice": 2, "cell": {"a": 3.608, "c": 6.003}, "sites": [["Li", "2c", 0.25, 0.25, 0.3535], ["Be", "2a", 0.75, 0.25, 0], ["P", "2c", 0.25, 0.25, 0.783]], "relaxed_in": "r²SCAN", "starting_structure": "a measured one from the Crystallography Open Database"}, "values": {"host_band_gap_eV": 1.77, "stable_charges": null, "transition_levels": [{"charges": "+1/-1", "above_valence_band_eV": null, "below_conduction_band_eV": null}]}, "ground_state": {"method": "r²SCAN", "program": "our DFT code", "energy_above_hull_meV_per_atom": 0, "magnetic_order": "none"}, "notes_on_the_results": {"notes": ["VASP then ran HSE06 on two of the defect's structures and on the perfect cell, with the atoms held. Those are the states that were stable in r²SCAN or might become so, and the hybrid hasn't tested any other charge. The valence-band top is the perfect cell's highest level, moved by r²SCAN's step from its k-point to the true top, and the gap of 1.8 eV is HSE06's by our DFT code.", "As the Fermi level rises through the gap, the defect's charge seems to go from +1 to −1. (+1/−1) isn't settled: at a charge of 0, the search for a trapped electron found only one that has at most a quarter of its orbital on any one atom, and whose depth this method can't give. Such a carrier can still be a small polaron that one atom shares with its neighbours. By r²SCAN or r²SCAN+rVV10, with the self-interaction taken out, most that we examined had over two thirds of their orbital on seven atoms. Whatever that state's energy, the charges +1 and −1 cross 0.93 eV above the valence-band top and 0.84 eV below the conduction-band bottom, so the donor level is at least that deep. The charge of −1 may not be stable at all, since the state at a charge of 0 may lie lower.", "Counting from the valence-band top, the study from r²SCAN's energies, in the same gap, has (+1/−1) unsettled at 0.97 eV.", "At a charge of +1, it has 1 P at 1.44 Å. At a charge of −1, it has 4 Li at 1.78 Å."]}, "run_times": {"this_property": ["Our DFT code, r²SCAN single point (6 atoms, 128 k-points): 7 s on 4 vCPUs (Intel Xeon Platinum 8259CL).", "Our DFT code, HSE06 single point with band energies (6 atoms, 128 k-points, bands at 3 k-points): 17 s on 16 vCPUs (AMD EPYC).", "Our DFT code, r²SCAN single point with band energies (6 atoms, 216 k-points, bands at 4 k-points): 5 s on 4 vCPUs (AMD EPYC).", "Our DFT code, r²SCAN DFPT Γ-point phonons, permittivity and Born charges with their ground state (6 atoms, 192 k-points, 600-point k-mesh for the density and further k-points of its own for the field's response): 35 s on 4 vCPUs (AMD EPYC).", "pydefect, finite-size charge corrections, 18 runs: 2 to 4 s each on 4 vCPUs, summing to 43 s.", "Its runs, timed or not, include those on the perfect crystal, and the semilocal search for the defect's structures."]}}